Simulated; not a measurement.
{"formula": "Rb2Ti(IO3)6", "space_group": "R-3", "property": "phonon spectrum", "method": {"name": "harmonic phonons by finite displacements in r²SCAN", "program": "The DFT code for the forces and phonopy 4.13 for the interpolation, with our own scripts for the force constants and sums", "known_error": "In our tests of r²SCAN on insulators without moments, the highest optical frequency at Γ, without any longitudinal shift, was typically 1.3% from the measured one (91 crystals) and the entropy at 298 K 1.2% (62), with nine in ten within about 6 and 4%, but one soft polar mode was 30% too low."}, "notes": ["The force constants are from frozen waves at 4 distinct wavevectors, on a superlattice that is at least 15 Å across.", "The LO–TO splitting is from Born charges and ε∞ found by perturbation theory with r²SCAN.", "The sums over the modes are given whether or not the crystal survives to each temperature, and leave out anharmonicity and thermal expansion.", "An instability between the calculated wavevectors could be missed, as could a weak one to a uniform strain.", "The Debye temperature is that of a Debye spectrum with the same mean frequency, and can lie far from the usual one, which rests on the sound waves.", "The dispersion's lines are in the reciprocal axes of the conventional cell, and run from Γ up to the wave that doubles the primitive cell. A point with * is interpolated, which is least sure for the lowest branches, and can make a real mode imaginary. At ζ = 0 the longitudinal modes have their shift for that direction.", "Wavevectors q are in the reciprocal axes of the conventional cell.", "The values leave out spin–orbit coupling.", "The remaining notes are on the crystal's structure and ground state.", "In a wide-gap oxide of Ti, V, Nb, Ta, Mo or W, the gap in r²SCAN is typically 0 to 15% below the measured edge of absorption, by our tests."], "structure": {"cell": {"a": 11.476, "c": 11.471}, "sites": [["Rb", "6c", 0, 0, 0.3316], ["Ti", "3a", 0, 0, 0], ["I", "18f", 0.0194, 0.4035, 0.7761], ["O", "18f", 0.0443, 0.5736, 0.3612], ["O", "18f", 0.0569, 0.1542, 0.1037], ["O", "18f", 0.0634, 0.5408, 0.1235]], "relaxed_in": "r²SCAN", "starting_structure": "a measured one from the Crystallography Open Database"}, "values": {"has_imaginary_modes": false, "highest_frequency_cm-1": 851, "optical_frequencies_at_gamma_cm-1": [51, 61, 61, 61, 70, 70, 79, 79, 83, 84, 97, 104, 104, 108, 108, 109, 109, 112, 118, 120, 120, 135, 141, 148, 158, 158, 167, 167, 182, 189, 189, 207, 220, 220, 230, 230, 247, 252, 252, 280, 297, 297, 311, 312, 312, 325, 325, 341, 351, 351, 352, 372, 372, 380, 413, 413, 427, 431, 431, 443, 628, 628, 646, 646, 657, 730, 731, 755, 755, 760, 760, 764, 793, 793, 806, 822, 822, 849], "frequencies_at_zone_boundary_cm-1": {"q = (1/2, 0, 1/2)": [39, 39, 46, 51, 58, 61, 64, 68, 70, 75, 81, 82, 84, 89, 91, 95, 102, 108, 112, 113, 115, 116, 129, 132, 133, 144, 149, 150, 155, 174, 177, 180, 185, 191, 208, 214, 217, 228, 242, 245, 248, 262, 279, 288, 297, 312, 316, 320, 328, 337, 344, 345, 356, 365, 372, 373, 377, 411, 416, 432, 433, 437, 453, 602, 641, 653, 666, 676, 742, 742, 745, 763, 764, 769, 785, 796, 805, 810, 822, 826, 849], "q = (0, 0, 3/2)": [43, 43, 59, 62, 62, 66, 66, 71, 71, 74, 74, 80, 80, 86, 96, 96, 101, 101, 102, 114, 117, 119, 124, 124, 132, 132, 151, 151, 159, 160, 174, 181, 181, 190, 208, 208, 215, 230, 230, 251, 251, 259, 261, 286, 286, 327, 328, 328, 334, 344, 344, 346, 363, 363, 377, 379, 379, 406, 406, 432, 438, 443, 443, 603, 603, 664, 664, 688, 743, 743, 752, 752, 757, 779, 795, 795, 806, 814, 814, 818, 849], "q = (0, 1/2, 1)": [44, 46, 53, 56, 56, 58, 68, 72, 75, 75, 80, 80, 89, 90, 90, 98, 100, 102, 108, 111, 115, 118, 122, 126, 129, 135, 146, 155, 156, 169, 177, 186, 188, 189, 205, 210, 210, 232, 237, 238, 260, 262, 276, 280, 294, 314, 318, 321, 331, 340, 342, 349, 359, 370, 372, 373, 381, 402, 418, 432, 434, 444, 452, 596, 641, 645, 677, 679, 731, 734, 757, 762, 766, 768, 791, 792, 804, 813, 816, 827, 850]}, "dispersion_cm-1": {"(ζ, 0, 0)": {"ζ = 0": [0, 0, 0, 51, 61, 61, 61, 70, 78, 79, 79, 83, 84, 97, 104, 108, 108, 109, 109, 112, 112, 118, 120, 120, 135, 141, 148, 158, 167, 167, 179, 182, 189, 189, 207, 220, 220, 230, 236, 247, 252, 252, 280, 297, 311, 312, 312, 323, 325, 341, 348, 351, 351, 352, 372, 380, 380, 413, 413, 427, 431, 443, 451, 628, 646, 646, 657, 726, 730, 731, 755, 760, 760, 764, 772, 793, 806, 809, 822, 822, 849], "ζ = 3/4*": [41, 46, 49, 55, 60, 61, 66, 71, 73, 75, 79, 81, 84, 90, 94, 97, 100, 103, 104, 107, 112, 121, 124, 128, 132, 142, 145, 153, 161, 164, 171, 183, 185, 192, 201, 209, 221, 233, 236, 247, 250, 257, 277, 285, 289, 314, 323, 325, 332, 339, 344, 348, 354, 364, 375, 378, 380, 407, 411, 432, 441, 444, 449, 604, 620, 661, 669, 683, 731, 734, 755, 762, 764, 768, 788, 796, 805, 812, 819, 823, 851], "ζ = 3/2": [44, 46, 53, 56, 56, 58, 68, 72, 75, 75, 80, 80, 89, 90, 90, 98, 100, 102, 108, 111, 115, 118, 122, 126, 129, 135, 146, 155, 156, 169, 177, 186, 188, 189, 205, 210, 210, 232, 237, 238, 260, 262, 276, 280, 294, 314, 318, 321, 331, 340, 342, 349, 359, 370, 372, 373, 381, 402, 418, 432, 434, 444, 452, 596, 641, 645, 677, 679, 731, 734, 757, 762, 766, 768, 791, 792, 804, 813, 816, 827, 850]}, "(ζ, ζ, 0)": {"ζ = 0": [0, 0, 0, 51, 61, 61, 61, 70, 78, 79, 79, 83, 84, 97, 104, 108, 108, 109, 109, 112, 112, 118, 120, 120, 135, 141, 148, 158, 167, 167, 179, 182, 189, 189, 207, 220, 220, 230, 236, 247, 252, 252, 280, 297, 311, 312, 312, 323, 325, 341, 348, 351, 351, 352, 372, 380, 380, 413, 413, 427, 431, 443, 451, 628, 646, 646, 657, 726, 730, 731, 755, 760, 760, 764, 772, 793, 806, 809, 822, 822, 849], "ζ = 1/3*": [32, 37, 49, 55, 59, 64, 65, 71, 73, 76, 77, 81, 87, 89, 92, 97, 100, 107, 109, 110, 115, 121, 123, 130, 133, 136, 143, 154, 160, 170, 176, 187, 188, 192, 199, 213, 217, 232, 239, 242, 251, 258, 281, 286, 295, 313, 316, 322, 330, 339, 345, 348, 357, 368, 373, 374, 381, 405, 417, 431, 435, 443, 451, 602, 641, 647, 673, 689, 731, 735, 756, 762, 764, 767, 783, 799, 800, 810, 821, 825, 850], "ζ = 1/2": [44, 46, 53, 56, 56, 58, 68, 72, 75, 75, 80, 80, 89, 90, 90, 98, 100, 102, 108, 111, 115, 118, 122, 126, 129, 135, 146, 155, 156, 169, 177, 186, 188, 189, 205, 210, 210, 232, 237, 238, 260, 262, 276, 280, 294, 314, 318, 321, 331, 340, 342, 349, 359, 370, 372, 373, 381, 402, 418, 432, 434, 444, 452, 596, 641, 645, 677, 679, 731, 734, 757, 762, 766, 768, 791, 792, 804, 813, 816, 827, 850]}, "(0, 0, ζ)": {"ζ = 0": [0, 0, 0, 51, 61, 61, 70, 70, 70, 79, 79, 83, 97, 104, 104, 106, 108, 108, 109, 109, 112, 120, 120, 121, 135, 148, 148, 158, 158, 167, 167, 182, 189, 189, 208, 220, 220, 230, 230, 247, 252, 252, 282, 297, 297, 312, 312, 320, 325, 325, 341, 351, 351, 352, 372, 372, 393, 413, 413, 427, 431, 431, 464, 628, 628, 646, 646, 662, 731, 755, 755, 760, 760, 764, 793, 793, 804, 822, 822, 833, 849], "ζ = 3/4*": [41, 41, 50, 59, 59, 59, 66, 66, 68, 75, 75, 84, 85, 92, 92, 98, 98, 104, 113, 114, 114, 121, 121, 131, 142, 142, 143, 157, 161, 162, 162, 184, 184, 185, 207, 207, 224, 234, 234, 246, 256, 256, 275, 287, 287, 315, 321, 321, 332, 332, 340, 350, 358, 358, 375, 375, 382, 411, 411, 429, 443, 443, 451, 615, 615, 661, 661, 674, 734, 734, 751, 762, 766, 766, 793, 793, 804, 818, 818, 825, 851], "ζ = 3/2": [43, 43, 59, 62, 62, 66, 66, 71, 71, 74, 74, 80, 80, 86, 96, 96, 101, 101, 102, 114, 117, 119, 124, 124, 132, 132, 151, 151, 159, 160, 174, 181, 181, 190, 208, 208, 215, 230, 230, 251, 251, 259, 261, 286, 286, 327, 328, 328, 334, 344, 344, 346, 363, 363, 377, 379, 379, 406, 406, 432, 438, 443, 443, 603, 603, 664, 664, 688, 743, 743, 752, 752, 757, 779, 795, 795, 806, 814, 814, 818, 849]}}, "density_of_states": {"bin_width_cm-1": 50, "percent_of_modes": [3, 17, 13, 9, 8, 6, 8, 7, 7, 1, 0, 0, 3, 3, 3, 7, 6, 0]}, "mean_frequency_cm-1": 328, "mean_frequency_by_element_cm-1": {"Rb": 81, "Ti": 302, "I": 191, "O": 402}, "debye_temperature_of_the_mean_frequency_K": 629, "widest_gap_cm-1": 132, "branch_groups": [{"branches": 57, "range_cm-1": [0, 393], "kinetic_energy_percent": {"O": 58, "I": 28, "Rb": 11}}, {"branches": 2, "range_cm-1": [402, 418], "kinetic_energy_percent": {"O": 89}}, {"branches": 4, "range_cm-1": [427, 464], "kinetic_energy_percent": {"O": 68, "Ti": 21, "I": 11}}, {"branches": 17, "range_cm-1": [596, 833], "kinetic_energy_percent": {"O": 90}}, {"branches": 1, "range_cm-1": [849, 851], "kinetic_energy_percent": {"O": 95}}], "zero_point_energy_meV_per_atom": 61.0, "vibrational_free_energy_meV_per_atom": {"50 K": 60, "100 K": 57, "200 K": 43, "298 K": 21, "600 K": -83, "1000 K": -278}, "vibrational_entropy_J_per_K_mol_atoms": {"50 K": 3.2, "100 K": 8.7, "200 K": 18.0, "298 K": 25.2, "600 K": 40.3, "1000 K": 52.5}, "isochoric_heat_capacity_J_per_K_mol_atoms": {"50 K": 5.5, "100 K": 10.6, "200 K": 16.4, "298 K": 19.5, "600 K": 23.1, "1000 K": 24.2}, "isochoric_specific_heat_at_298_K_J_per_g_K": 0.416, "mean_on_site_force_constant_N_per_m": {"Rb": 37, "Ti": 311, "I": 583, "O": 211}, "rms_displacement_along_one_axis_at_298_K_Å": {"Rb": 0.134, "Ti": 0.101, "I": 0.1, "O": 0.132}, "rms_displacement_along_one_axis_at_0_K_Å": {"Rb": 0.052, "Ti": 0.043, "I": 0.037, "O": 0.067}, "rms_displacement_by_axis_at_298_K_Å": {"Rb": {"c": 0.136, "perpendicular to c": 0.133}, "Ti": {"c": 0.107, "perpendicular to c": 0.098}, "I": {"c": 0.102, "perpendicular to c": 0.099}, "O": {"c": 0.133, "perpendicular to c": 0.132}}}, "ground_state": {"method": "r²SCAN", "program": "dft", "energy_above_hull_meV_per_atom": 0, "magnetic_order": "none"}, "notes_on_the_results": {"notes": ["The optical frequencies at Γ are without the shift of the longitudinal modes, which takes none above the highest.", "The zone's boundary is listed only where a wave doubles the cell. The softest mode there has 57% of its kinetic energy on I, 23% on O and 14% on Rb, and moves the atoms mostly perpendicular to c."]}, "run_times": {"this_property": ["r²SCAN single point, 128 runs: from 11 s (27 atoms, 4×4×4 k-mesh) to 61 s (54 atoms, 32 k-points) on 16 vCPUs (AMD EPYC), summing to 83 min.", "r²SCAN DFPT permittivity and Born charges with their ground state (27 atoms, 3×3×3 k-mesh, further k-points of its own for the field's response): 21 s on 16 vCPUs (AMD EPYC).", "phonopy, phonon spectrum and thermal properties from given force constants (27 atoms): 5 s on 4 vCPUs (AMD EPYC).", "phonopy, phonon density of states from given force constants (27 atoms): 2 s on 4 vCPUs (AMD EPYC).", "phonopy, phonon dispersion from given force constants (27 atoms): 2 s on 4 vCPUs (AMD EPYC).", "Together these used 22 vCPU-hours."]}}